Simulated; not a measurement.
{"formula": "VWPd6", "space_group": "P-6m2", "property": "plasma frequency and Fermi velocity", "method": {"name": "r²SCAN", "program": "The DFT code and BoltzTraP2 26.3.1", "known_error": "In our tests on 28 metals, its plasma frequencies missed the measured ones by 13% in the median and were mostly too high, most of all in the magnets Fe and FeSn, at 1.7 and 2.6 times the measured."}, "notes": ["BoltzTraP2 interpolated the bands from 152 irreducible k-points. The sums over the Fermi surface are at 300 K, without spin–orbit coupling. The plasma frequency is Drude's, unscreened. All electrons are taken to have one mean free path λ, which isn't calculated. Correlations that make electrons heavier are left out.", "These are the figures of the magnetic order that is given, and can change much with that order.", "The remaining notes are on the crystal's structure and ground state.", "r²SCAN can give a metal moments that are too large, or that the real one lacks, and can choose the wrong order."], "caution": "The crystal's structure or ground state is in some doubt; see the notes after the results.", "values": {"plasma_frequency_eV": 3.77, "rms_fermi_velocity_1e5_m_per_s": 4.06, "resistivity_times_mean_free_path_1e-16_ohm_m2": 15.4, "lowest_plasma_frequency_eV": 2.17, "highest_plasma_frequency_eV": 4.36, "resistivity_times_mean_free_path_along_best_axis_1e-16_ohm_m2": 11.5, "resistivity_times_mean_free_path_along_worst_axis_1e-16_ohm_m2": 47.3, "spin_polarisation_of_current_percent": 7}, "structure": {"cell": {"a": 5.473, "c": 4.539}, "sites": [["V", "1a", 0, 0, 0], ["W", "1d", "1/3", "2/3", 0.5], ["Pd", "3j", 0.4968, 0.5032, 0], ["Pd", "3k", 0.8356, 0.1644, 0.5]], "relaxed_in": "r²SCAN", "starting_structure": "a calculated one from the Open Quantum Materials Database"}, "ground_state": {"method": "r²SCAN", "program": "dft", "energy_above_hull_meV_per_atom": 49, "magnetic_order": "ferromagnetic", "kind_of_order_is_decided_in_this_method": false}, "notes_on_the_results": {"notes": ["The plasma frequency is 4.36 eV in the ab plane and 2.17 along c, with a root mean square of 3.77.", "The resistivity times λ is 11.5 × 10⁻¹⁶ Ω m² in the ab plane and 47.3 along c, with a harmonic mean of 15.4.", "The mean plasma frequency is 2.77 eV for the majority spin and 2.57 eV for the minority spin, which add in squares. In these sums the two spins have 0.27 and 0.22 states per eV and atom, with root-mean-square velocities of 4.01 and 4.12 × 10⁵ m/s. With one relaxation time, the current's spin polarisation is 7%, in favour of the majority spin.", "The remaining notes are on the crystal's structure and ground state.", "The magnetic order is undecided, since the lowest states are too close to rank with confidence."]}, "run_times": {"this_property": ["r²SCAN single point with band energies, 3 runs (8 atoms, 12×12×12 k-mesh, spin-polarised): from 28 s (bands at 152 k-points) to 36 s (bands at 72 k-points) on 16 vCPUs, summing to 94 s.", "BoltzTraP2, band interpolation and Boltzmann transport, 2 runs (8 atoms, 14 bands): 9 s (72 irreducible k-points) and 9 s (152 irreducible k-points) on 4 vCPUs (AMD EPYC).", "Together these used 26 vCPU-minutes."]}}